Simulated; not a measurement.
{"material": "amorphous ErNbO₄ on Si₃Ge", "family": "amorphous insulators on silicon, germanium and other cubic channels", "design": {"channel": "Si3Ge", "host": "Nb", "guest": "Er", "share": 0.5, "nitrogen": 0}, "what": "one periodic stack of amorphous ErNbO₄ and Si₃Ge(001), with two interfaces", "formula": "Er19Nb19Ge24O92Si64", "method": "A stack is periodic, with two abrupt interfaces on Si₃Ge(001), and has no native oxide, interlayer, hydrogen or fixed charge. The insulator has just enough extra anions to take the electrons of the faces' cut bonds. The channel is an unstrained, ordered cell of eight atoms, and not a random alloy. The insulator was melted and quenched between the faces by the learned potential PET-MAD, with every mass set to 25 u, under restraints that keep the channel whole, its back bonds free of anions, the anions apart and the film unpolarised. Then r²SCAN relaxed it for up to about eight steps at one k-point, with the channel's inner planes held, and lined up the two sides by the potentials at their atoms. The insulator's edges are medians over 6 cells of the glass alone, which PET-MAD quenched and r²SCAN relaxed. They are from PBE0 with 1/ε∞ of exact exchange, in one snapshot of PET-MAD's zero-point and 300 K vibrations. The channel's edges are HSE06's at r²SCAN's lattice, with the valence edge raised as spin–orbit coupling raises r²SCAN's. The code is our DFT code, but for the channel's lattice and spin–orbit shift and the glass's ε∞, which are VASP's.", "check_against_measurements": {"summary": "This method failed its check, against internal photoemission from one group on 12 channels and photoemission from seven groups on silicon. Between channels, a change in the insulator's conduction edge over the channel's valence edge was 0.68 eV off (root mean square), where 0.5 was allowed and predicting no change gives 0.70. A change of insulator was 0.69 eV off for electrons, against 0.64, and 0.87 for holes, against 0.92. Without silica, both were about twice as far off as predicting no change. Against internal photoemission, the conduction edges of insulators other than silica lay 0.5 eV too low on silicon, on average, and 0.5 eV too high on germanium. Barriers for holes were 0.7 eV too high on average, and Al₂O₃'s and HfO₂'s on silicon 0.9 to 2.3 eV too high. Nine of the alloy channels weren't compared, SiGe among them. The channel's gap, which the barrier for electrons subtracts, is unchecked, as are the density, the permittivity and the bonds.", "properties": {}}, "known_limit": "Where our DFT code holds a lanthanide's 4f shell in the core, it uses pslibrary's PAW files with an added f projector. That projector was set by agreement with VASP, so a repeat in VASP isn't wholly independent.", "caveats": ["The potential feels no long-range field, and it sets where the ions near the interface end up, and so the interface's dipole. Melting eight pairs again in r²SCAN moved their mean barriers by up to 0.7 eV, and the standard errors leave that out.", "A stack has a gap if r²SCAN gives it over 0.3 eV at its one k-point. The others are averaged in, and the mean is unsound if they are the majority.", "The learned potential treated Er as Y. DFT has Er with its 4f shell in the core, so the edges leave out any 4f levels.", "By our own rule, a cell is partly crystallised if its cations' strongest Bragg peak is over half a perfect crystal's. Glassy ones have 0.15 to 0.4 of it, and some lie between.", "The hybrid's gaps of these glasses can miss those of real films by about 2 eV either way. Silica's is 9.9 eV against a measured 8.9 (Afanas'ev and Stesmans, 2000)."], "this_stack": {"electron_barrier_ev": 0.647, "hole_barrier_ev": 3.801, "r2scan_gap_at_one_k_point_ev": 0.746}, "mean_of_all_stacks": {"electron_barrier_ev": 0.683, "hole_barrier_ev": 3.765, "percent_with_a_gap": 60.0}, "partly_crystallised": false, "strongest_bragg_peak_of_the_cations": 0.306, "mean_atom_of_the_channel_faces": {"bonds_to_insulator_anions": 2.062, "bonds_to_insulator_cations": 0.0, "bonds_along_the_face": 0.0, "share_with_under_four_bonds": 0.0}, "largest_force_left_ev_angstrom": 0.382, "quench_ps": 14.7, "structure_from_learned_potential": {"lattice_angstrom": [[10.99, 0.0, 0.0], [0.0, 10.99, 0.0], [0.0, 0.0, 31.98]], "sites_fractional": [["Si", 0.9664, 0.9814, 0.4348], ["Si", 0.2721, 0.2781, 0.4352], ["Si", 0.9769, 0.4832, 0.4283], ["Si", 0.268, 0.7827, 0.4309], ["Si", 0.4798, 0.9839, 0.4327], ["Si", 0.7841, 0.272, 0.4238], ["Si", 0.477, 0.4977, 0.4332], ["Si", 0.7653, 0.7663, 0.4325], ["Ge", 0.1236, 0.371, 0.3894], ["Si", 0.3749, 0.1304, 0.3912], ["Ge", 0.1163, 0.8807, 0.3904], ["Si", 0.3745, 0.6359, 0.3888], ["Ge", 0.6234, 0.3821, 0.3903], ["Si", 0.8838, 0.124, 0.3848], ["Ge", 0.6214, 0.8728, 0.3896], ["Si", 0.8735, 0.6294, 0.3874], ["Si", 0.0051, 0.2491, 0.343], ["Ge", 0.2499, 0.0046, 0.3459], ["Si", 0.001, 0.7497, 0.3446], ["Ge", 0.2493, 0.503, 0.3454], ["Si", 0.5006, 0.2506, 0.346], ["Ge", 0.7478, 0.0009, 0.3443], ["Si", 0.5004, 0.751, 0.3441], ["Ge", 0.749, 0.504, 0.344], ["Si", 0.1236, 0.1264, 0.3007], ["Si", 0.3764, 0.3736, 0.3007], ["Si", 0.1236, 0.6264, 0.3007], ["Si", 0.3764, 0.8736, 0.3007], ["Si", 0.6236, 0.1264, 0.3007], ["Si", 0.8764, 0.3736, 0.3007], ["Si", 0.6236, 0.6264, 0.3007], ["Si", 0.8764, 0.8736, 0.3007], ["Si", 0.9986, 0.0014, 0.2587], ["Si", 0.2514, 0.2486, 0.2587], ["Si", 0.9986, 0.5014, 0.2587], ["Si", 0.2514, 0.7486, 0.2587], ["Si", 0.4986, 0.0014, 0.2587], ["Si", 0.7514, 0.2486, 0.2587], ["Si", 0.4986, 0.5014, 0.2587], ["Si", 0.7514, 0.7486, 0.2587], ["Ge", 0.1236, 0.3736, 0.2157], ["Si", 0.3764, 0.1264, 0.2157], ["Ge", 0.1236, 0.8736, 0.2157], ["Si", 0.3764, 0.6264, 0.2157], ["Ge", 0.6236, 0.3736, 0.2157], ["Si", 0.8764, 0.1264, 0.2157], ["Ge", 0.6236, 0.8736, 0.2157], ["Si", 0.8764, 0.6264, 0.2157], ["Si", 0.9986, 0.2486, 0.1718], ["Ge", 0.2514, 0.0014, 0.1718], ["Si", 0.9986, 0.7486, 0.1718], ["Ge", 0.2514, 0.5014, 0.1718], ["Si", 0.4986, 0.2486, 0.1718], ["Ge", 0.7514, 0.0014, 0.1718], ["Si", 0.4986, 0.7486, 0.1718], ["Ge", 0.7514, 0.5014, 0.1718], ["Si", 0.1236, 0.1264, 0.1289], ["Si", 0.3764, 0.3736, 0.1289], ["Si", 0.1236, 0.6264, 0.1289], ["Si", 0.3764, 0.8736, 0.1289], ["Si", 0.6236, 0.1264, 0.1289], ["Si", 0.8764, 0.3736, 0.1289], ["Si", 0.6236, 0.6264, 0.1289], ["Si", 0.8764, 0.8736, 0.1289], ["Si", 0.9976, 0.001, 0.0848], ["Si", 0.249, 0.2453, 0.0871], ["Si", 0.006, 0.4957, 0.0843], ["Si", 0.2463, 0.7516, 0.0837], ["Si", 0.4988, 0.0006, 0.0872], ["Si", 0.7473, 0.2525, 0.0885], ["Si", 0.496, 0.5079, 0.0855], ["Si", 0.7597, 0.7426, 0.0837], ["Ge", 0.1156, 0.3487, 0.0405], ["Si", 0.3826, 0.1339, 0.0441], ["Ge", 0.1198, 0.878, 0.0375], ["Si", 0.3727, 0.6298, 0.0396], ["Ge", 0.6255, 0.3793, 0.0456], ["Si", 0.864, 0.1263, 0.0456], ["Ge", 0.6187, 0.8639, 0.045], ["Si", 0.8992, 0.6263, 0.0379], ["Si", 0.9622, 0.2436, 0.9953], ["Ge", 0.2831, 0.9884, 0.9984], ["Si", 0.0135, 0.7536, 0.9859], ["Ge", 0.2674, 0.4629, 0.0014], ["Si", 0.5062, 0.258, 0.0002], ["Ge", 0.7067, 0.0263, 0.003], ["Si", 0.4858, 0.7709, 0.9963], ["Ge", 0.7799, 0.4753, 0.0007], ["O", 0.244, 0.0207, 0.5299], ["O", 0.9874, 0.6025, 0.9056], ["O", 0.0673, 0.4255, 0.6411], ["O", 0.3866, 0.8714, 0.9802], ["Er", 0.7369, 0.7007, 0.921], ["O", 0.7974, 0.1836, 0.5408], ["O", 0.0693, 0.0331, 0.8828], ["O", 0.4048, 0.8441, 0.797], ["O", 0.4048, 0.466, 0.6509], ["O", 0.4016, 0.3818, 0.9841], ["O", 0.9873, 0.1516, 0.9575], ["O", 0.6011, 0.1288, 0.7112], ["Nb", 0.5237, 0.4042, 0.6154], ["O", 0.8178, 0.8478, 0.8677], ["Er", 0.0806, 0.1456, 0.6839], ["O", 0.0141, 0.0344, 0.4782], ["Er", 0.1705, 0.8616, 0.6325], ["Nb", 0.6382, 0.1497, 0.5087], ["O", 0.9005, 0.1913, 0.6236], ["Er", 0.619, 0.1645, 0.8998], ["O", 0.9805, 0.4731, 0.5589], ["Er", 0.9967, 0.2071, 0.8494], ["O", 0.7097, 0.7837, 0.7134], ["O", 0.6193, 0.3067, 0.7836], ["Er", 0.1809, 0.6538, 0.7851], ["O", 0.5765, 0.1203, 0.0089], ["O", 0.5235, 0.4964, 0.5677], ["O", 0.1265, 0.3232, 0.7217], ["O", 0.6866, 0.7894, 0.5686], ["O", 0.428, 0.8318, 0.7111], ["O", 0.2483, 0.2218, 0.6521], ["O", 0.1314, 0.0869, 0.7559], ["O", 0.2481, 0.2603, 0.4842], ["O", 0.9684, 0.3672, 0.7965], ["O", 0.192, 0.4834, 0.9506], ["O", 0.7297, 0.0354, 0.7686], ["O", 0.865, 0.8738, 0.444], ["Er", 0.5311, 0.4641, 0.9316], ["Nb", 0.7217, 0.6294, 0.6837], ["O", 0.8798, 0.3588, 0.9809], ["O", 0.2453, 0.704, 0.8586], ["Nb", 0.5935, 0.1482, 0.7678], ["O", 0.5776, 0.6109, 0.8826], ["O", 0.9316, 0.7336, 0.5485], ["Er", 0.5895, 0.6685, 0.5257], ["O", 0.46, 0.6014, 0.8135], ["O", 0.4258, 0.091, 0.8856], ["O", 0.2711, 0.0027, 0.8375], ["O", 0.7086, 0.9876, 0.6329], ["Nb", 0.9634, 0.508, 0.8579], ["Nb", 0.8088, 0.7097, 0.8123], ["O", 0.1432, 0.2499, 0.5656], ["O", 0.9005, 0.2823, 0.7051], ["O", 0.1271, 0.051, 0.6054], ["O", 0.1966, 0.7892, 0.5611], ["O", 0.8152, 0.0977, 0.8713], ["Nb", 0.1748, 0.6017, 0.9097], ["Nb", 0.9834, 0.4006, 0.7401], ["Er", 0.5431, 0.7313, 0.7636], ["Er", 0.3758, 0.3821, 0.5204], ["Er", 0.9134, 0.9933, 0.9248], ["Nb", 0.1096, 0.4087, 0.5842], ["O", 0.1371, 0.4984, 0.8583], ["O", 0.9005, 0.81, 0.9581], ["O", 0.4517, 0.8214, 0.5374], ["Er", 0.0305, 0.0876, 0.5423], ["O", 0.721, 0.524, 0.9513], ["O", 0.7916, 0.5903, 0.8576], ["O", 0.6694, 0.8267, 0.8089], ["Er", 0.5451, 0.9044, 0.5978], ["O", 0.3695, 0.8869, 0.4505], ["O", 0.1277, 0.7191, 0.9538], ["O", 0.7377, 0.186, 0.4614], ["O", 0.486, 0.5405, 0.4822], ["O", 0.7138, 0.6077, 0.7796], ["Er", 0.2192, 0.4834, 0.6895], ["Nb", 0.7619, 0.1257, 0.5964], ["Nb", 0.408, 0.69, 0.6789], ["O", 0.5853, 0.3511, 0.877], ["O", 0.8884, 0.8542, 0.7883], ["Nb", 0.0141, 0.9676, 0.7623], ["O", 0.7242, 0.0274, 0.9469], ["O", 0.8762, 0.3781, 0.4415], ["O", 0.6997, 0.7081, 0.4725], ["O", 0.0742, 0.5477, 0.7355], ["O", 0.9807, 0.8272, 0.63], ["O", 0.1868, 0.2381, 0.8747], ["Nb", 0.4236, 0.6852, 0.8645], ["O", 0.2169, 0.7503, 0.4793], ["O", 0.3624, 0.585, 0.9106], ["O", 0.4752, 0.8463, 0.8763], ["O", 0.6092, 0.0664, 0.5613], ["O", 0.3758, 0.3882, 0.4392], ["O", 0.6109, 0.0578, 0.8345], ["O", 0.6647, 0.2667, 0.616], ["O", 0.1964, 0.9765, 0.6863], ["Nb", 0.2786, 0.1458, 0.603], ["O", 0.5706, 0.7182, 0.9597], ["Nb", 0.7812, 0.9786, 0.8271], ["O", 0.7831, 0.6963, 0.6364], ["Er", 0.6221, 0.4706, 0.8276], ["O", 0.552, 0.61, 0.7051], ["O", 0.3979, 0.282, 0.5853], ["Nb", 0.8564, 0.8153, 0.5901], ["O", 0.4361, 0.0816, 0.7798], ["O", 0.2471, 0.6768, 0.6568], ["O", 0.9741, 0.6338, 0.8095], ["O", 0.9389, 0.0001, 0.7109], ["O", 0.9035, 0.3619, 0.8757], ["Er", 0.7412, 0.9757, 0.701], ["Er", 0.833, 0.37, 0.6492], ["O", 0.5655, 0.273, 0.953], ["Nb", 0.4406, 0.9769, 0.837], ["O", 0.2249, 0.5026, 0.5542], ["Er", 0.0835, 0.6346, 0.5234], ["O", 0.0384, 0.548, 0.4676], ["O", 0.3692, 0.0046, 0.6109], ["O", 0.8756, 0.9825, 0.5716], ["O", 0.6597, 0.4833, 0.6449], ["O", 0.4861, 0.7399, 0.6312], ["O", 0.9339, 0.0652, 0.8053], ["O", 0.5454, 0.2816, 0.5103], ["O", 0.8408, 0.5165, 0.7023], ["O", 0.5421, 0.0349, 0.4756], ["Er", 0.2977, 0.9584, 0.7451], ["O", 0.2447, 0.0551, 0.9491], ["Nb", 0.233, 0.089, 0.8911], ["Nb", 0.2928, 0.865, 0.5221], ["O", 0.1364, 0.8411, 0.7659], ["O", 0.3154, 0.6091, 0.7338]]}, "structure_after_r2scan": {"lattice_angstrom": [[10.99, 0.0, 0.0], [0.0, 10.99, 0.0], [0.0, 0.0, 31.98]], "sites_fractional": [["Si", 0.9659, 0.9829, 0.4341], ["Si", 0.2728, 0.2768, 0.4341], ["Si", 0.9778, 0.4859, 0.427], ["Si", 0.2698, 0.7844, 0.4303], ["Si", 0.4797, 0.9867, 0.4317], ["Si", 0.7862, 0.2755, 0.4254], ["Si", 0.478, 0.4975, 0.4308], ["Si", 0.7659, 0.7687, 0.4307], ["Ge", 0.1232, 0.3711, 0.3892], ["Si", 0.3755, 0.1321, 0.3907], ["Ge", 0.1159, 0.881, 0.3906], ["Si", 0.3756, 0.6378, 0.3884], ["Ge", 0.6245, 0.3808, 0.3907], ["Si", 0.8825, 0.127, 0.3857], ["Ge", 0.6204, 0.8747, 0.3892], ["Si", 0.8738, 0.6309, 0.3869], ["Si", 0.0046, 0.2488, 0.3428], ["Ge", 0.2506, 0.0045, 0.3455], ["Si", 0.0011, 0.7499, 0.3441], ["Ge", 0.25, 0.503, 0.3451], ["Si", 0.5015, 0.251, 0.3454], ["Ge", 0.7491, 0.0028, 0.3441], ["Si", 0.501, 0.7521, 0.3433], ["Ge", 0.75, 0.5039, 0.3437], ["Si", 0.1236, 0.1264, 0.3007], ["Si", 0.3764, 0.3736, 0.3007], ["Si", 0.1236, 0.6264, 0.3007], ["Si", 0.3764, 0.8736, 0.3007], ["Si", 0.6236, 0.1264, 0.3007], ["Si", 0.8764, 0.3736, 0.3007], ["Si", 0.6236, 0.6264, 0.3007], ["Si", 0.8764, 0.8736, 0.3007], ["Si", 0.9986, 0.0014, 0.2587], ["Si", 0.2514, 0.2486, 0.2587], ["Si", 0.9986, 0.5014, 0.2587], ["Si", 0.2514, 0.7486, 0.2587], ["Si", 0.4986, 0.0014, 0.2587], ["Si", 0.7514, 0.2486, 0.2587], ["Si", 0.4986, 0.5014, 0.2587], ["Si", 0.7514, 0.7486, 0.2587], ["Ge", 0.1236, 0.3736, 0.2157], ["Si", 0.3764, 0.1264, 0.2157], ["Ge", 0.1236, 0.8736, 0.2157], ["Si", 0.3764, 0.6264, 0.2157], ["Ge", 0.6236, 0.3736, 0.2157], ["Si", 0.8764, 0.1264, 0.2157], ["Ge", 0.6236, 0.8736, 0.2157], ["Si", 0.8764, 0.6264, 0.2157], ["Si", 0.9986, 0.2486, 0.1718], ["Ge", 0.2514, 0.0014, 0.1718], ["Si", 0.9986, 0.7486, 0.1718], ["Ge", 0.2514, 0.5014, 0.1718], ["Si", 0.4986, 0.2486, 0.1718], ["Ge", 0.7514, 0.0014, 0.1718], ["Si", 0.4986, 0.7486, 0.1718], ["Ge", 0.7514, 0.5014, 0.1718], ["Si", 0.1236, 0.1264, 0.1289], ["Si", 0.3764, 0.3736, 0.1289], ["Si", 0.1236, 0.6264, 0.1289], ["Si", 0.3764, 0.8736, 0.1289], ["Si", 0.6236, 0.1264, 0.1289], ["Si", 0.8764, 0.3736, 0.1289], ["Si", 0.6236, 0.6264, 0.1289], ["Si", 0.8764, 0.8736, 0.1289], ["Si", 0.9994, 0.0, 0.085], ["Si", 0.247, 0.2448, 0.0873], ["Si", 0.0053, 0.4947, 0.0843], ["Si", 0.2476, 0.7505, 0.0842], ["Si", 0.4995, 0.0014, 0.0874], ["Si", 0.7499, 0.2498, 0.0884], ["Si", 0.498, 0.5063, 0.0861], ["Si", 0.7598, 0.7423, 0.0845], ["Ge", 0.1134, 0.3473, 0.0402], ["Si", 0.3788, 0.1325, 0.0452], ["Ge", 0.1195, 0.8753, 0.0377], ["Si", 0.3769, 0.6308, 0.0406], ["Ge", 0.6247, 0.3755, 0.0461], ["Si", 0.8688, 0.1246, 0.0449], ["Ge", 0.6211, 0.8643, 0.0461], ["Si", 0.8957, 0.6246, 0.038], ["Si", 0.9605, 0.2437, 0.9938], ["Ge", 0.2827, 0.9857, 0.0007], ["Si", 0.0099, 0.7497, 0.9876], ["Ge", 0.2744, 0.4613, 0.0068], ["Si", 0.5062, 0.2505, 0.0023], ["Ge", 0.7111, 0.024, 0.0041], ["Si", 0.4886, 0.7722, 0.9978], ["Ge", 0.7763, 0.4734, 0.002], ["O", 0.2377, 0.0157, 0.5317], ["O", 0.9764, 0.595, 0.9114], ["O", 0.1081, 0.4386, 0.6334], ["O", 0.3889, 0.8725, 0.9822], ["Er", 0.7303, 0.6923, 0.9232], ["O", 0.7973, 0.1852, 0.5457], ["O", 0.0699, 0.0165, 0.8849], ["O", 0.4079, 0.8168, 0.8006], ["O", 0.3946, 0.4491, 0.65], ["O", 0.4048, 0.3816, 0.9868], ["O", 0.9817, 0.1586, 0.9532], ["O", 0.6216, 0.1327, 0.7127], ["Nb", 0.5082, 0.397, 0.6113], ["O", 0.8221, 0.8504, 0.8704], ["Er", 0.1075, 0.105, 0.6775], ["O", 0.0127, 0.0329, 0.4786], ["Er", 0.1842, 0.8467, 0.6274], ["Nb", 0.6417, 0.1461, 0.5089], ["O", 0.871, 0.1952, 0.6353], ["Er", 0.6155, 0.1541, 0.9018], ["O", 0.9899, 0.4811, 0.5552], ["Er", 0.9959, 0.2014, 0.8559], ["O", 0.6976, 0.7816, 0.7129], ["O", 0.6228, 0.2904, 0.7897], ["Er", 0.1774, 0.6463, 0.7836], ["O", 0.5833, 0.1176, 0.0106], ["O", 0.5107, 0.4954, 0.5651], ["O", 0.1276, 0.2929, 0.71], ["O", 0.694, 0.7881, 0.5634], ["O", 0.4337, 0.8233, 0.716], ["O", 0.2707, 0.1873, 0.6488], ["O", 0.1433, 0.0699, 0.7529], ["O", 0.2543, 0.2564, 0.4836], ["O", 0.0215, 0.3172, 0.7999], ["O", 0.1947, 0.4734, 0.9551], ["O", 0.7376, 0.0222, 0.7697], ["O", 0.8627, 0.8774, 0.4437], ["Er", 0.5264, 0.4517, 0.9332], ["Nb", 0.7004, 0.6405, 0.6737], ["O", 0.8766, 0.3594, 0.9808], ["O", 0.2463, 0.6678, 0.8518], ["Nb", 0.6026, 0.1366, 0.7695], ["O", 0.5731, 0.5959, 0.8848], ["O", 0.9424, 0.7474, 0.5417], ["Er", 0.5934, 0.666, 0.522], ["O", 0.4801, 0.5806, 0.8127], ["O", 0.4307, 0.0709, 0.8864], ["O", 0.2774, 0.9875, 0.8371], ["O", 0.6992, 0.9862, 0.6344], ["Nb", 0.9607, 0.5068, 0.8629], ["Nb", 0.812, 0.7018, 0.8128], ["O", 0.1351, 0.2352, 0.566], ["O", 0.8654, 0.3073, 0.7222], ["O", 0.1269, 0.0391, 0.6084], ["O", 0.2084, 0.7792, 0.5596], ["O", 0.819, 0.0959, 0.8729], ["Nb", 0.1763, 0.5861, 0.9149], ["Nb", 0.0103, 0.3611, 0.7452], ["Er", 0.5538, 0.7172, 0.7647], ["Er", 0.3824, 0.3842, 0.5144], ["Er", 0.91, 0.9894, 0.9269], ["Nb", 0.1181, 0.4052, 0.5773], ["O", 0.1262, 0.4682, 0.8709], ["O", 0.9, 0.8093, 0.9589], ["O", 0.458, 0.8135, 0.5363], ["Er", 0.0303, 0.0786, 0.5418], ["O", 0.7092, 0.5185, 0.9528], ["O", 0.7876, 0.597, 0.8603], ["O", 0.6747, 0.814, 0.8109], ["Er", 0.5546, 0.8917, 0.5956], ["O", 0.3692, 0.8904, 0.4509], ["O", 0.1251, 0.7084, 0.9563], ["O", 0.7484, 0.1905, 0.4652], ["O", 0.4927, 0.5379, 0.4801], ["O", 0.7234, 0.597, 0.7804], ["Er", 0.2191, 0.4767, 0.686], ["Nb", 0.7515, 0.1264, 0.5994], ["Nb", 0.41, 0.6867, 0.6824], ["O", 0.5845, 0.3402, 0.8796], ["O", 0.8963, 0.8458, 0.7904], ["Nb", 0.0171, 0.9629, 0.7635], ["O", 0.7238, 0.0265, 0.9473], ["O", 0.8772, 0.3828, 0.4426], ["O", 0.7009, 0.7089, 0.4709], ["O", 0.0779, 0.518, 0.739], ["O", 0.9969, 0.8119, 0.6238], ["O", 0.1884, 0.2219, 0.8775], ["Nb", 0.4234, 0.6687, 0.861], ["O", 0.221, 0.7505, 0.479], ["O", 0.359, 0.5825, 0.9117], ["O", 0.4756, 0.8272, 0.8769], ["O", 0.6103, 0.0593, 0.5616], ["O", 0.3747, 0.3903, 0.4392], ["O", 0.6174, 0.0435, 0.8366], ["O", 0.6391, 0.2595, 0.6187], ["O", 0.2139, 0.9466, 0.6856], ["Nb", 0.2845, 0.13, 0.5966], ["O", 0.5741, 0.7263, 0.9602], ["Nb", 0.7895, 0.9734, 0.8297], ["O", 0.7806, 0.723, 0.6325], ["Er", 0.6362, 0.4583, 0.8327], ["O", 0.5442, 0.5971, 0.708], ["O", 0.3887, 0.2744, 0.5799], ["Nb", 0.8658, 0.816, 0.5859], ["O", 0.4489, 0.0548, 0.7792], ["O", 0.2583, 0.672, 0.6545], ["O", 0.98, 0.6168, 0.8135], ["O", 0.9434, 0.9916, 0.7113], ["O", 0.8749, 0.3634, 0.8647], ["Er", 0.7458, 0.968, 0.701], ["Er", 0.7785, 0.3528, 0.6639], ["O", 0.5533, 0.2601, 0.9531], ["Nb", 0.4469, 0.9605, 0.8385], ["O", 0.2325, 0.4948, 0.5459], ["Er", 0.0897, 0.6337, 0.5206], ["O", 0.0433, 0.5526, 0.4653], ["O", 0.3696, 0.9817, 0.6033], ["O", 0.878, 0.9882, 0.5761], ["O", 0.6407, 0.4855, 0.6398], ["O", 0.5158, 0.7351, 0.6388], ["O", 0.9455, 0.0587, 0.8083], ["O", 0.5497, 0.2778, 0.5115], ["O", 0.8171, 0.5346, 0.6898], ["O", 0.5442, 0.0359, 0.4749], ["Er", 0.3007, 0.9383, 0.7483], ["O", 0.2442, 0.0477, 0.9499], ["Nb", 0.2323, 0.0713, 0.892], ["Nb", 0.2997, 0.8633, 0.5212], ["O", 0.1365, 0.8313, 0.7671], ["O", 0.3069, 0.6063, 0.7322]]}, "definitions": "The barrier for holes is the channel's valence edge less the insulator's, and that for electrons is the insulator's conduction edge less the channel's. By our own rule, the glass's valence edge passes over one filled level for every 20 anions, which in oxides usually puts it 0.2 to 0.7 eV under the highest, and with nitrogen can put it further. Its conduction edge passes over up to as many empty levels that are spread over fewer than ten atoms.", "run_times": ["r²SCAN and HSE06 on the channel's crystal in our DFT code (8 atoms): 120 s on 16 vCPUs (Intel Xeon).", "melt, quench and vibrations of the glass with PET-MAD, 6 runs (102 atoms): 1,194 to 3,096 s each on 4 vCPUs (AMD EPYC, Intel Xeon).", "r²SCAN relaxation of the glass in our DFT code, 6 runs (102 atoms): 363 to 1,024 s each on 16 vCPUs (AMD EPYC, Intel Xeon).", "levels of the glass in our DFT code, once with HSE06 and twice with dielectric-dependent PBE0, 6 runs (102 atoms): 298 to 572 s each on 16 vCPUs (AMD EPYC, Intel Xeon).", "melt and quench of the insulator on the channel with PET-MAD, 10 runs (218 atoms): 620 to 1,267 s each on 16 vCPUs (AMD EPYC, Intel Xeon).", "r²SCAN relaxation of the stack in our DFT code, 10 runs (218 atoms): 246 to 762 s each on 16 vCPUs (AMD EPYC, Intel Xeon)."]}